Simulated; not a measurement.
{"formula": "V2Ni", "space_group": "P4_2/mnm", "property": "relaxed structure and formation energy", "method": {"name": "r²SCAN", "program": "dft", "known_error": "On magnetic metals in our tests, it missed measured formation enthalpies by 0.08 eV per atom and volumes by 2% on average. Its competing phases and elements may have used any of our builds. Put on one zero, their energies agreed within 0.13 meV per atom in nine of ten, but about one magnetic run in fifty ended in another state."}, "notes": ["A learned potential took the relaxation's first steps, and DFT finished it. No distortion of lower symmetry was looked for, except any that an order of spins or orbitals brings, so the crystal may be unstable against one.", "The hull is built from a list of measured and predicted phases of these elements, in the same method. Most of those were relaxed by a learned potential and then loosely by DFT, which in a few left the potential's cell as it was.", "In our tests the cohesive energies of 22 transition metals missed by 0.4 eV per atom on average, and a compound carries its elements' errors in proportion.", "The states at the Fermi level are averaged over about 0.1 eV.", "A label such as V1 counts that element's sites, in the structure's order.", "The formation energy is relative to bcc V and ferromagnetic fcc Ni."], "caution": "Some of these results are doubtful; see the notes after them.", "structure": {"cell": {"a": 8.917, "c": 4.597}, "sites": [["V", "4f", 0.3921, 0.3921, 0], ["V", "8i", 0.1242, 0.4633, 0], ["V", "8j", 0.1787, 0.1787, 0.2545], ["Ni", "2a", 0, 0, 0], ["Ni", "8i", 0.068, 0.7408, 0]], "relaxed_in": "r²SCAN", "before_relaxation": {"source": "a calculated one from the Open Quantum Materials Database", "space_group": "P4_2/mnm", "cell": {"a": 8.93, "c": 4.589}, "sites": [["V", "4f", 0.3913, 0.3913, 0], ["V", "8i", 0.1237, 0.4634, 0], ["V", "8j", 0.1784, 0.1784, 0.2557], ["Ni", "2a", 0, 0, 0], ["Ni", "8i", 0.0677, 0.7397, 0]]}}, "values": {"formation_energy_eV_per_atom": -0.18, "energy_above_hull_meV_per_atom": 2, "cohesive_energy_eV_per_atom": 4.85, "band_gap_eV": 0.0, "states_at_fermi_level_per_eV_per_atom": 1.03, "unenhanced_sommerfeld_coefficient_mJ_per_K2_per_mol_of_atoms": 2.43, "density_g_per_cm3": 7.29, "volume_Å3_per_atom": 12.18, "magnetic_order": "ferrimagnetic", "kind_of_order_is_decided_in_this_method": false, "net_moment_μB_per_formula_unit": 0.36, "dimensions_of_bonding": 3, "is_polar": false, "nearest_neighbours_Å": {"V–V": 2.26, "Ni–Ni": 2.39}, "neighbours": {"V1": "9 V at 2.47 to 2.93 Å and 6 Ni (2 at 2.67 and 4 at 2.69 Å)", "V2": "10 V (2 at 2.31 to 2.47 and 8 at 2.82 to 2.84 Å) and 4 Ni (1 at 2.50, 1 at 2.52 and 2 at 2.54 Å)", "V3": "9 V (2 at 2.26 to 2.34 and 7 at 2.84 to 2.93 Å) and 5 Ni (1 at 2.54 and 4 at 2.59 Å)", "Ni1": "4 Ni at 2.39 Å and 8 V (4 at 2.54 and 4 at 2.67 Å) [icosahedron]", "Ni2": "2 Ni at 2.39 and 2.41 Å and 10 V at 2.50 to 2.69 Å [icosahedron]"}, "lowest_mixture_of_other_formulas": [{"formula": "V3Ni2", "space_group": "P2/m", "share_of_atoms": 0.556, "formation_energy_eV_per_atom": -0.192, "structure_is_from": "the Materials Project"}, {"formula": "V3Ni", "space_group": "Pm-3n", "share_of_atoms": 0.444, "formation_energy_eV_per_atom": -0.17, "structure_is_from": "the Materials Project"}], "energy_above_that_mixture_meV_per_atom": 2}, "notes_on_the_results": {"notes": ["Another structure of this formula, one built by analogy with a form of Ta₂Ni, in space group I4/mcm, lies 103 meV per atom above the crystal.", "The magnetic order is undecided, since the lowest states are too close to rank with confidence. DFT often gives a metal weak moments that the real one lacks, so this one's may not be real."]}, "run_times": {"relaxation_and_ground_state": ["The learned potential PET-OMat, first guess at the structure, which DFT may not use (30 atoms): 6 s on 4 vCPUs (AMD EPYC).", "r²SCAN single point, 4 runs (30 atoms): from 24 s (24 k-points, spin-polarised) to 4.4 min (256 k-points, spin-polarised) on 4 vCPUs (Intel Xeon), summing to 9.1 min.", "r²SCAN single point, 16 runs: from 16 s (30 atoms, 160 k-points, light settings) to 8.0 min (30 atoms, 160 k-points, spin-polarised, light settings) on 16 vCPUs (Intel Xeon), summing to 31 min.", "r²SCAN relaxation (30 atoms, 108 k-points, spin-polarised, 6 steps): 6.8 min on 4 vCPUs (Intel Xeon Platinum 8375C).", "r²SCAN single point with band energies (30 atoms, 256 k-points, bands at 74 k-points, spin-polarised): 6 s on one H100 GPU.", "Together these used 9.3 vCPU-hours and 6 s of an H100."]}}